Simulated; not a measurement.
{"formula": "RbTl2LaCl6", "space_group": "R3", "property": "Bader charges", "method": {"name": "r²SCAN+rVV10, with Bader's analysis of the density", "program": "our DFT code", "known_error": "In our tests on over 100 crystals, our DFT code's and VASP's mean charges of an element differed by 0.01 e in the median, and by about 0.3 e at most, in perchlorates, where our DFT code's match a calculation with all the electrons."}, "notes": ["A Bader charge is not an oxidation state: in a salt it's usually smaller, and in an alloy it also counts how the atoms share the space.", "Our own script averages the atoms' charges, and gives any maximum of the density on a bond between two like atoms of a non-metal or metalloid to those atoms.", "The values leave out spin–orbit coupling.", "The remaining notes are on the crystal's structure and ground state.", "Without spin–orbit coupling, the gap in r²SCAN+rVV10 of a halide of Tl or Pb is typically about 10% too narrow.", "With spin–orbit coupling a gap in r²SCAN+rVV10 is usually too narrow, so it needn't be nearer the real one than the gap without."], "caution": "The crystal's structure or ground state is in some doubt; see the notes after the results.", "values": {"mean_charges_e": {"Rb": 0.87, "Tl": 0.76, "La": 2.11, "Cl": -0.75}, "mean_basin_volumes_Å3": {"Rb": 27.6, "Tl": 34.3, "La": 21.2, "Cl": 36.1}}, "structure": {"cell": {"a": 8.025, "c": 18.564}, "sites": [["Rb", "3a", 0, 0, 0], ["Tl", "3a", 0, 0, 0.2264], ["Tl", "3a", 0, 0, 0.7417], ["La", "3a", 0, 0, 0.5168], ["Cl", "9b", -0.0044, 0.2622, 0.6157], ["Cl", "9b", 0.0602, 0.7231, 0.1127]], "relaxed_in": "r²SCAN+rVV10", "starting_structure": "a calculated one from the Alexandria database"}, "ground_state": {"method": "r²SCAN+rVV10", "program": "our DFT code", "energy_above_hull_meV_per_atom": 83, "magnetic_order": "none"}, "notes_on_the_results": {"notes": ["The basins leave out 3% of the cell, where the density is under 0.001 electrons per bohr³.", "The remaining notes are on the crystal's structure and ground state.", "The crystal's relaxation moved far from the starting structure."]}, "run_times": {"this_property": ["Our DFT code, r²SCAN+rVV10 single point with Bader charges (10 atoms, 5×5×5 k-mesh): 24 s on 4 vCPUs (AMD EPYC)."]}}